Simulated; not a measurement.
{"formula": "In5As3S3", "space_group": "Pmm2", "property": "surface energy and band edges", "of": {"face": "(1 0 0)", "terminations": ["In2AsS2, with In3As2S at 2.08 Å beneath it as cut", "In3As2S, with In2AsS2 at 2.08 Å beneath it as cut"]}, "method": {"name": "r²SCAN+rVV10 on a slab", "program": "dft"}, "notes": ["The cut breaks 4.1 In–As (2.60 Å) and 2.7 In–S (2.56 Å) bonds per nm², for the two new faces together.", "The slab's two sides differ, so its energy and stress are their means, and any pair of numbers is in the order of the terminations.", "The slab is bare and stoichiometric. A learned potential (PET-OMat) chose its cut."], "caution": "Some of these results are doubtful; see the notes after them.", "structure": {"cell": {"a": 4.167, "b": 12.451, "c": 5.933}, "sites": [["In", "1a", 0, 0, 0], ["In", "2g", 0, 0.3485, 0.0274], ["In", "2h", 0.5, 0.1768, 0.5052], ["As", "1c", 0.5, 0, 0.2634], ["As", "2g", 0, 0.1779, 0.7669], ["S", "1b", 0, 0.5, 0.7775], ["S", "2h", 0.5, 0.3461, 0.2776]], "relaxed_in": "r²SCAN+rVV10", "starting_structure": "a calculated one, made by putting other elements into a structure from the Materials Project or the Crystallography Open Database and relaxing it with the learned potential PET-OMat", "slab": {"atoms": 55, "thickness_A": 20.8, "surface_cell": {"a": 5.93, "b": 12.45, "gamma": 90.0}}}, "values": {"mean_surface_energy_J_per_m2": null, "ionisation_energy_eV": null, "electron_affinity_eV": null}, "ground_state": {"method": "r²SCAN+rVV10", "program": "dft", "energy_above_hull_meV_per_atom": 55, "magnetic_order": "none"}, "notes_on_the_results": {"notes": ["As cut, the slab has an electric field inside, from a polar cut or from charge that passes between its sides, and it wasn't relaxed. Another termination of this face needn't have one. Such a field tilts a slab's levels, and makes its energy depend on its thickness. So its figures are unreliable, and none is given as a value.", "The remaining notes are on the crystal's structure and ground state.", "At its size, the gap in r²SCAN+rVV10 is typically 20 to 40% too narrow, by our tests, and can be under half the real one."], "on_the_method": {"known_error": "None applies, since it gives no value."}}, "run_times": {"this_property": ["The learned potential PET-OMat, first guess at the structure, which DFT may not use (11 atoms): 7 s on 4 vCPUs (Intel Xeon).", "The learned potential PET-OMat, screening and relaxations of candidate slabs, 5 runs (at most 128 atoms): from 42 s (1 face) to 7.1 min (13 faces) on 16 vCPUs, summing to 13 min.", "r²SCAN+rVV10 single point, 25 runs: from 16 s (22 atoms, 35 k-points, cell with vacuum) to 4.5 min (55 atoms, 50 k-points, cell with vacuum) on 16 vCPUs (AMD EPYC), summing to 43 min.", "r²SCAN+rVV10 single point, 2 runs (11 atoms): 11 s (12 k-points, cell with vacuum) and 25 s (135 k-points) on 4 vCPUs (AMD EPYC).", "r²SCAN+rVV10 single point, 4 runs: from 11 s (11 atoms, 105 k-points) to 45 s (22 atoms, 81 k-points) on 4 vCPUs, summing to 1.9 min.", "r²SCAN+rVV10 relaxation in a fixed cell (11 atoms, 24 k-points, cell with vacuum, 6 steps): 31 s on 4 vCPUs (AMD EPYC).", "r²SCAN+rVV10 relaxation in a fixed cell, 3 runs (cell with vacuum): from 29 s (22 atoms, 24 k-points, 5 steps) to 4.4 min (110 atoms, 4 k-points, 9 steps) on 16 vCPUs (AMD EPYC), summing to 6.3 min.", "r²SCAN+rVV10 single point with band energies, 2 runs (cell with vacuum): 36 s (22 atoms, 35 k-points, bands at 33 k-points) and 6.4 min (110 atoms, 9 k-points, bands at 12 k-points) on 16 vCPUs (AMD EPYC).", "r²SCAN+rVV10 single point with band energies (11 atoms, 64 k-points, bands at 1 k-point): 14 s on 4 vCPUs (AMD EPYC).", "HSE06 single point with band energies (11 atoms, 64 k-points, bands at 1 k-point): 29 s on 16 vCPUs (AMD EPYC).", "HSE06 single point, 2 runs (cell with vacuum): 20 s (11 atoms, 12 k-points) and 6.4 min (66 atoms, 4 k-points) on 16 vCPUs (AMD EPYC).", "Together these used 21 vCPU-hours.", "These runs were for 9 cuts of its faces together."]}}